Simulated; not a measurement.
{"formula": "Ca2AlF7", "space_group": "Pnma", "property": "pair of antisites", "of": {"defect": "Al and Ca on each other's sites", "charge": 0}, "method": {"name": "r²SCAN supercell, relaxed in a fixed cell", "program": "dft", "known_error": "It wasn't checked against measurement; in our tests larger cells changed it by up to 0.52 eV, and may change it by more where the two atoms aren't neighbours or leave their sites."}, "notes": ["Two nearby atoms of unlike elements, from among Al and Ca, were exchanged in a supercell of 80 atoms that repeats every 10.4 Å, and all atoms were relaxed in the fixed cell.", "Only the neutral defect was calculated, though in a crystal with a gap a charged one may cost less.", "An element's sites are numbered in the order in which the structure lists them.", "The remaining notes are on the crystal's structure and ground state.", "The gap of a halide in r²SCAN is typically 25 to 35% too narrow, by our tests."], "structure": {"cell": {"a": 7.677, "b": 6.987, "c": 9.525}, "sites": [["Ca", "4c", 0.1161, 0.25, 0.2415], ["Ca", "4c", 0.3044, 0.25, 0.8936], ["Al", "4c", 0.3118, 0.25, 0.5564], ["F", "4c", 0.0331, 0.25, 0.0088], ["F", "4c", 0.0967, 0.25, 0.6263], ["F", "4c", 0.374, 0.25, 0.1281], ["F", "8d", 0.1294, 0.5712, 0.1853], ["F", "8d", 0.2485, 0.5736, 0.9246]], "relaxed_in": "r²SCAN", "starting_structure": "a measured one from the Crystallography Open Database"}, "values": {"energy_to_exchange_two_nearby_atoms_eV": 2.65}, "ground_state": {"method": "r²SCAN", "program": "dft", "energy_above_hull_meV_per_atom": 1, "magnetic_order": "none"}, "notes_on_the_results": {"notes": ["The cheapest pair is Al–Ca1 (3.35 Å), whose exchange takes 2.65 eV.", "The mean distance to the atoms that were nearest to each site goes from 1.81 to 2.21 Å with Ca on Al's site (6 F) and from 2.31 to 1.99 Å with Al on Ca1's site (7 F, which end at 1.72 to 2.85 Å). Those atoms are each site's nearest before the swap, and needn't be so afterwards. The distances that shorten by 0.4 Å or more, to under 3.6 Å, are 2 Al–F from 2.25 to 1.76 Å, 3 Al–F from 2.35 to 1.86 Å, 1 Ca–F from 3.00 to 2.49 Å, 1 Al–Ca from 3.81 to 3.31 Å, 2 Ca–F from 3.64 to 2.85 Å, 1 Ca–F from 3.64 to 3.07 Å and 20 more, which may include new bonds. In all, 1 Ca and 3 F move by 0.7 to 1.0 Å.", "The crystal's gap in r²SCAN is 8.17 eV, and the swap leaves 6.0 electrons in it, about 0.5 eV above the valence band. Further filled levels lie up to about 0.2 eV above the valence band.", "A learned potential (PET-OMat) gave DFT its first guesses. It also pushed the atoms around this pair to look for other minima, and the lowest that it reached in that way led DFT to the form that counts. Also relaxed: Al–Ca1 (3.35 Å) from its first guess, 0.11 eV higher; Al–Ca1 (3.68 Å), 0.35 eV higher. A further pair was relaxed only with that potential, which puts Al–Ca2 (3.21 Å) higher, though it can misrank them."]}, "run_times": {"this_property": ["The learned potential PET-OMat, relaxations of a supercell with an antisite pair (80 atoms, 3 defect positions): 59 s on 16 vCPUs (AMD EPYC).", "r²SCAN relaxation in a fixed cell, 4 runs (80 atoms, 9 k-points): from 24 s (6 steps) to 40 s (7 steps) on 16 vCPUs (Intel Xeon), summing to 2.2 min.", "r²SCAN single point, 8 runs (80 atoms): from 26 s (9 k-points, spin-polarised) to 60 s (16 k-points) on 16 vCPUs (Intel Xeon), summing to 5.0 min.", "r²SCAN single point, 2 runs (40 atoms): 28 s (18 k-points) and 44 s (32 k-points) on 4 vCPUs (Intel Xeon).", "Together these used 2.2 vCPU-hours.", "Its runs, timed or not, include those on the perfect crystal."]}}